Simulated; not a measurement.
{"material": "Al0.67Sc0.33N with La on 8.33% of the cation sites, as a (0001) film at +1% biaxial strain", "series": ["Wurtzites with 4 La on cation sites, in a cell of 48 formula units, as a film at +1% strain: the host changes", "Al0.67Sc0.33N with 4 X on cation sites, in a cell of 48 formula units, as a film at +1% strain: the element X changes", "Al0.67Sc0.33N with 4 La on cation sites, in a cell of 48 formula units, as a film: the strain changes", "Al0.67Sc0.33N with n La on cation sites, in a cell of 48 formula units, as a film at +1% strain: the number n changes"], "method": "Plane-wave PAW DFT in our DFT code, with static nuclei, in a neutral periodic cell of 48 formula units, Al28Sc16La4N48. Structures were searched with the learned potential PET-MAD, which also proposed the steps, and relaxed on r²SCAN+rVV10's forces at the k-point (¼, ¼, ¼). Values in r²SCAN, PBEsol and LDA are each relaxed again in that functional, on its own lattice, and HSE06's are single points on the r²SCAN+rVV10 structures. Energies, gaps and charges are taken on four k-points that include Γ, after a search for lower electronic states, which also tries spin in the main method, and in the others if the gap is narrow. A gap is between the last filled and the first empty level there, a defect's included. The smooth cutoff is centred at 570 eV, or 510 eV in HSE06. The film is a bulk cell with no surfaces, whose plane is held at this strain from the same composition's stress-free wurtzite phase (positive is tensile). Its height is free. The cations are in one fixed quasi-random arrangement. Coordinations are Hoppe's effective ones, with their weighted bond lengths. The dopants' and vacancies' sites aren't searched again in the reversed state, so it can differ in energy. Uniform reversal is a climbing elastic band on which the columns of atoms along c are held in step. The atoms are otherwise free. A barrier is its top over the starting state. That top wasn't tested for a second unstable direction, so a lower way may lie beside it. The polarisation is half the charge that a reversal moves along c, by Berry phases. Those phases, and the images' and the reversed state's energies, are at (¼, ¼, ¼). The steepest slope is the field along c at which the band's own path would run downhill throughout. Nothing is relaxed in a field, so it only estimates the intrinsic coercive field. Real films switch by nuclei and moving walls, at lower fields. The free path holds no atoms, and its barrier depends on the cell's size. It was searched with PET-MAD, on which its way between the saddles rests. The other methods have only the saddle that is highest in the main one.", "known_errors": ["The checks against measurements give mean differences, for r²SCAN+rVV10 unless another method is named. Our marks were set beforehand. A value's is in brackets, and changes between compositions or stresses have to be within 50% of their size, with 80% going the right way.", "The polarisation, against the remanent one of AlScN, AlBN, AlYN, AlGdN, GaScN and ZnMgO films: 7% off on 15 values (mark 10%); the changes are 37% off; 6 of 6 go the right way. This met our marks.", "The steepest slope of a uniform reversal's energy against its polarisation, in stress-free cells, against alloy films' coercive fields: 4.0 times as large on 9 values (mark 50%). This missed our marks. In clamped AlScN it's 6 times. Films switch by nuclei and moving walls.", "That slope's relative changes, against those of coercive fields: the changes are 39% off; 12 of 14 go the right way. This met our marks.", "Barriers have no measured values. Other dopants weren't checked, nor the effects of vacancies.", "VASP's r²SCAN+rVV10 differs by 1% on 6 barriers (of 228 meV per formula unit on average).", "In undoped crystals, on 24 barriers (of 409 meV per formula unit on average), the differences from the RPA are 3% for r²SCAN+rVV10, 4% for r²SCAN, 8% for PBEsol, 4% for LDA and 2% for HSE06.", "The free path is searched twice, the second time harder, and the lower sound one is kept. ", "Our DFT code warns that the Berry phases' mesh is coarse, but 2×2×4 k-points changed 7 polarisations by 0.2% at most.", "Another quasi-random arrangement of the dopants changed 12 uniform barriers by 4% on average, and 19 meV per formula unit at most."], "starting_state": {"r²SCAN+rVV10": {"a_A": 3.363, "c_A": 5.039, "c_over_a": 1.499, "mean_u": 0.4018, "least_and_most_buckling_of_a_column_A": [0.16, 0.65], "volume_per_cation_site_A3": 24.67, "by_element": {"Al": {"coordination": 4.0, "bond_A": 1.925, "bader_charge_e": 2.48}, "Sc": {"coordination": 4.1, "bond_A": 2.104, "bader_charge_e": 1.88}, "La": {"coordination": 4.1, "bond_A": 2.349, "bader_charge_e": 1.8}, "N": {"coordination": 3.6, "bond_A": 1.979, "bader_charge_e": -2.23}}, "mean_stress_in_the_plane_GPa": 2.5}, "gap_eV": {"r²SCAN+rVV10": 2.93, "HSE06": 3.76}}, "uniform_reversal": {"by the layered hexagonal structure": {"motion": "Each buckled layer flattens, and buckles the other way.", "barrier_meV_per_formula_unit": {"r²SCAN+rVV10": 247.4, "r²SCAN": 253.5, "PBEsol": 205.8, "LDA": 207.4, "HSE06": 244.1}, "polarisation_uC_per_cm2": {"r²SCAN+rVV10": 98.2, "r²SCAN": 98.8, "PBEsol": 96.0, "LDA": 96.4}, "steepest_slope_as_a_field_there_and_back_MV_per_cm": {"r²SCAN+rVV10": [22.8, 23.5], "r²SCAN": [23.1, 23.7], "PBEsol": [19.6, 20.2], "LDA": [20.2, 21.1]}, "reversed_state's_energy_meV_per_formula_unit": {"r²SCAN+rVV10": 11.1, "r²SCAN": 10.3, "PBEsol": 10.5, "LDA": 12.0}, "r²SCAN+rVV10": {"anions'_mean_travel_against_the_cations_A": 0.999, "effective_charge_of_an_anion_over_that_travel_e": -3.03, "images": {"charge_switched_uC_per_cm2": [0.0, 4.5, 13.2, 27.8, 48.7, 73.5, 100.3, 125.1, 148.4, 168.3, 182.6, 191.4, 196.5], "energy_meV_per_formula_unit": [0.0, 8.3, 36.5, 87.0, 156.0, 220.4, 246.9, 224.0, 167.0, 101.7, 50.6, 20.3, 11.1], "largest_force_left_eV_per_A": 0.03}}, "top": {"r²SCAN+rVV10": {"a_A": 3.363, "c_A": 4.637, "c_over_a": 1.379, "mean_u": 0.5025, "least_and_most_buckling_of_a_column_A": [-0.03, 0.01], "volume_per_cation_site_A3": 22.7, "by_element": {"Al": {"coordination": 3.6, "bond_A": 1.885, "bader_charge_e": 2.5}, "Sc": {"coordination": 4.2, "bond_A": 2.065, "bader_charge_e": 1.86}, "La": {"coordination": 4.5, "bond_A": 2.296, "bader_charge_e": 1.74}, "N": {"coordination": 3.5, "bond_A": 1.944, "bader_charge_e": -2.22}}, "mean_stress_in_the_plane_GPa": -17.4}, "gap_eV": {"r²SCAN+rVV10": 1.47, "HSE06": 2.14}}}}, "lowest_free_path_found": {"search": "PET-MAD relaxed 10 paths, towards 1 reversed state. The one that was kept, by its r²SCAN+rVV10 top, began as the route by the layered hexagonal structure, taken by single columns. It has 22 high summits in PET-MAD, of which r²SCAN+rVV10 refined 1.", "barrier_meV_per_formula_unit": {"r²SCAN+rVV10": 58.8, "r²SCAN": 55.2, "PBEsol": 57.7, "LDA": 61.2, "HSE06": 54.6}, "r²SCAN+rVV10": {"barrier_eV_per_cell": 2.82, "barrier_over_the_lowest_uniform_one": 0.24, "columns_at_the_top": {"under a fifth of the way": 9, "on their way": 1, "over four fifths of the way": 14}}, "top": {"r²SCAN+rVV10": {"a_A": 3.363, "c_A": 5.131, "c_over_a": 1.526, "mean_u": 0.5177, "least_and_most_buckling_of_a_column_A": [-0.7, 0.72], "volume_per_cation_site_A3": 25.12, "by_element": {"Al": {"coordination": 3.9, "bond_A": 1.921, "bader_charge_e": 2.48}, "Sc": {"coordination": 4.1, "bond_A": 2.104, "bader_charge_e": 1.88}, "La": {"coordination": 4.1, "bond_A": 2.357, "bader_charge_e": 1.8}, "N": {"coordination": 3.6, "bond_A": 1.976, "bader_charge_e": -2.23}}, "mean_stress_in_the_plane_GPa": 2.6}, "gap_eV": {"r²SCAN+rVV10": 2.68, "HSE06": 3.51}}}, "changes": {"from": "Al0.67Sc0.33N with La on 8.33% of the cation sites, as a (0001) film at 0% biaxial strain", "the barrier to uniform reversal by the layered hexagonal structure, in meV per formula unit": {"r²SCAN+rVV10": -59.9, "r²SCAN": -58.7, "PBEsol": -57.7, "LDA": -60.0, "HSE06": -58.9, "methods_agree_on_the_sign": "yes"}, "the barrier on the lowest free path found, in meV per formula unit": {"r²SCAN+rVV10": -1.5, "r²SCAN": -1.8, "PBEsol": -0.5, "LDA": 0.2, "HSE06": -1.5, "methods_agree_on_the_sign": "too close to tell"}, "the polarisation that reverses by the layered hexagonal structure, in μC/cm²": {"r²SCAN+rVV10": -6.2, "r²SCAN": -6.0, "PBEsol": -6.6, "LDA": -6.9, "methods_agree_on_the_sign": "yes"}}, "r²SCAN+rVV10_structure_at_the_top_by_the_layered_hexagonal_structure": {"cell_A": [[10.088, 0.0, 0.0], [0.0, 11.649, 0.0], [0.0, 0.0, 9.274]], "fractional_positions": {"Al": "0.0016 0.0059 0.9784; 0.1661 0.2395 0.9974; 0.0035 0.1530 0.2431; 0.9947 0.9981 0.4703; 0.1646 0.2396 0.4591; 0.9974 0.1427 0.7090; 0.1682 0.9289 0.2346; 0.9892 0.4970 0.4664; 0.9891 0.6783 0.7183; 0.1613 0.9207 0.7142; 0.3405 0.1670 0.2273; 0.5045 0.4109 0.2395; 0.5076 0.2475 0.4729; 0.3352 0.4982 0.9817; 0.4943 0.7573 0.9719; 0.4991 0.9259 0.2281; 0.5042 0.7598 0.4763; 0.5011 0.9198 0.7204; 0.8488 0.2276 0.9956; 0.6643 0.1634 0.2371; 0.6651 0.0007 0.4703; 0.8349 0.2340 0.4593; 0.6703 0.1525 0.7144; 0.8271 0.9360 0.2343; 0.6673 0.5054 0.4672; 0.8247 0.7612 0.4865; 0.6653 0.6848 0.7060; 0.8293 0.9274 0.7091", "Sc": "0.1734 0.4033 0.2311; 0.0082 0.4954 0.9904; 0.1676 0.7561 0.9626; 0.1645 0.7545 0.4836; 0.3252 0.9996 0.9775; 0.5063 0.2505 0.9787; 0.3362 0.0031 0.4723; 0.3375 0.1619 0.7250; 0.5028 0.4170 0.7080; 0.3423 0.6713 0.2249; 0.3360 0.4983 0.4686; 0.3421 0.6730 0.7218; 0.6641 0.0027 0.9776; 0.8315 0.3971 0.2329; 0.8297 0.7723 0.9556; 0.6592 0.6799 0.2381", "La": "0.1516 0.4021 0.7278; 0.9915 0.6836 0.2273; 0.8177 0.3961 0.7281; 0.6777 0.5095 0.9698", "N": "0.9993 0.9943 0.2385; 0.1693 0.2268 0.2356; 0.0021 0.1593 0.4640; 0.1503 0.4057 0.4651; 0.9971 0.9884 0.7121; 0.1528 0.2110 0.7236; 0.0098 0.1603 0.9909; 0.1832 0.4041 0.9958; 0.9998 0.4889 0.2312; 0.1877 0.7750 0.2252; 0.9803 0.6649 0.4900; 0.1563 0.9264 0.4749; 0.9808 0.5242 0.7251; 0.1560 0.7592 0.7203; 0.9934 0.6710 0.9590; 0.1506 0.9244 0.9751; 0.3352 0.0069 0.2302; 0.5036 0.2481 0.2308; 0.3389 0.1810 0.4760; 0.5142 0.4074 0.4730; 0.3325 0.9861 0.7226; 0.5233 0.2423 0.7255; 0.3280 0.1721 0.9801; 0.4864 0.4189 0.9800; 0.3474 0.4927 0.2390; 0.4970 0.7718 0.2343; 0.3462 0.6753 0.4768; 0.5112 0.9183 0.4732; 0.3372 0.5039 0.7156; 0.5114 0.7652 0.7146; 0.3453 0.6596 0.9735; 0.4919 0.9113 0.9775; 0.6598 0.0057 0.2290; 0.8360 0.2211 0.2453; 0.6647 0.1616 0.4681; 0.8315 0.4054 0.4667; 0.6616 0.9963 0.7213; 0.8371 0.2056 0.7129; 0.6829 0.1727 0.9851; 0.8623 0.3824 0.9988; 0.6600 0.4975 0.2451; 0.8089 0.7847 0.2283; 0.6664 0.6761 0.4719; 0.8285 0.9250 0.4768; 0.6510 0.5299 0.6960; 0.8272 0.7657 0.7141; 0.6555 0.6960 0.9711; 0.8435 0.9400 0.9724"}}, "run_times": ["one route's r²SCAN+rVV10 relaxations and elastic bands in our DFT code, with starts and steps from PET-MAD (96 atoms): 1,137 s on 8 vCPUs (Intel Xeon).", "a search for paths with PET-MAD, and its r²SCAN+rVV10 saddles in our DFT code, 2 runs (96 atoms): 2,325 to 4,766 s each on 16 vCPUs (Intel Xeon).", "r²SCAN+rVV10 single points in our DFT code, with a search for lower electronic states and Bader charges (96 atoms): 2,421 s on 8 vCPUs (Intel Xeon).", "the phases, bands and saddle relaxed again in r²SCAN, in our DFT code, with steps from PET-MAD (96 atoms): 421 s on 8 vCPUs (AMD EPYC).", "r²SCAN single points in our DFT code, with a search for lower electronic states (96 atoms): 226 s on 8 vCPUs (AMD EPYC).", "the phases, bands and saddle relaxed again in PBEsol, in our DFT code, with steps from PET-MAD (96 atoms): 312 s on 8 vCPUs (AMD EPYC).", "PBEsol single points in our DFT code, with a search for lower electronic states (96 atoms): 91 s on 8 vCPUs (Intel Xeon).", "the phases, bands and saddle relaxed again in LDA, in our DFT code, with steps from PET-MAD (96 atoms): 1,357 s on 8 vCPUs (Intel Xeon).", "LDA single points in our DFT code, with a search for lower electronic states (96 atoms): 69 s on 8 vCPUs (AMD EPYC).", "HSE06 single points in our DFT code, with a search for lower electronic states (96 atoms): 60 s on one H100.", "r²SCAN+rVV10 single points in our DFT code, with a search for lower electronic states and Berry phases (96 atoms): 1,447 s on 8 vCPUs (Intel Xeon).", "r²SCAN single points in our DFT code, with a search for lower electronic states and Berry phases (96 atoms): 448 s on 8 vCPUs (AMD EPYC).", "PBEsol single points in our DFT code, with a search for lower electronic states and Berry phases (96 atoms): 177 s on 8 vCPUs (Intel Xeon).", "LDA single points in our DFT code, with a search for lower electronic states and Berry phases (96 atoms): 197 s on 8 vCPUs (Intel Xeon)."]}